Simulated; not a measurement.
{"formula": "MnCoGe", "space_group": "Pnma", "property": "Bader charges", "method": {"name": "r²SCAN, with Bader's analysis of the density", "program": "our DFT code", "known_error": "In our tests on over 100 crystals, our DFT code's and VASP's mean charges of an element differed by 0.01 e in the median, and by about 0.3 e at most, in perchlorates, where our DFT code's match a calculation with all the electrons."}, "notes": ["A Bader charge is not an oxidation state: in a salt it's usually smaller, and in an alloy it also counts how the atoms share the space.", "Our own script averages the atoms' charges, and gives any maximum of the density on a bond between two like atoms of a non-metal or metalloid to those atoms.", "Electrons between the atoms, as in an electride, count as an atom's unless the density has a maximum there.", "The remaining notes are on the crystal's structure and ground state.", "A real form can lie above another if it is made at high pressure or temperature. DFT can also misrank two forms, as r²SCAN puts rutile above anatase, and hcp Co above bcc.", "r²SCAN puts the magnetic metals Cr, Fe and Co too low in energy beside many of their compounds, so one that has been made can seem unstable, most of all where that element is among its competing phases.", "r²SCAN can give a metal moments that are too large, or that the real one lacks, and can choose the wrong order.", "r²SCAN's large moments on Mn made several metals' volumes over 5% too large in our tests."], "structure": {"cell": {"a": 5.903, "b": 3.827, "c": 6.891}, "sites": [["Mn", "4c", 0.0148, 0.25, 0.194], ["Co", "4c", 0.161, 0.25, 0.558], ["Ge", "4c", 0.2707, 0.25, 0.882]], "relaxed_in": "r²SCAN", "starting_structure": "a calculated one from the Materials Project"}, "values": {"mean_charges_e": {"Mn": 0.75, "Co": -0.36, "Ge": -0.39}, "mean_basin_volumes_Å3": {"Mn": 11.3, "Co": 12.5, "Ge": 15.1}}, "ground_state": {"method": "r²SCAN", "program": "our DFT code", "energy_above_hull_meV_per_atom": 21, "magnetic_order": "ferromagnetic"}, "notes_on_the_results": {"notes": ["The remaining notes are on the crystal's structure and ground state.", "The crystal lies 21 meV per atom above another structure of this formula, one built by analogy with a form of MnRhGe, in space group Ima2."]}, "run_times": {"this_property": ["Our DFT code, r²SCAN single point with Bader charges (12 atoms, 540 k-points, spin-polarised): 54 s on 16 vCPUs (AMD EPYC)."]}}